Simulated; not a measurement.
{"title": "Next cycle's ligand exchange, on α-cristobalite SiO₂(101) with 4.9 single silanols per nm²: first GaMe₃ binds at O–H and loses Me as CH₄; then H₂O replaces the grafted group's Me with OH, releasing CH₄ (twice); and in this step HfCl₄ binds at the grafted group's O–H and loses Cl as HCl", "sort": "next cycle's ligand exchange", "process": "Steps of this sort occur in a precursor's half-cycle of atomic layer deposition. These molecules and this surface are one of many combinations that were calculated for comparison, and need not be a working process.", "equation": "Ga–O–H* + HfCl₄ → Ga–O–HfCl₃* + HCl", "notation": "A star marks what is bound to the surface. The atoms before a grafted atom count the surface's hydrogens that its ligands have taken, and it may be bonded to more. Me is methyl.", "surface": "α-cristobalite SiO₂(101) with 4.9 single silanols per nm², carrying the product of O–H* + GaMe₃ → O–GaMe₂* + CH₄, and then of O–GaMe₂* + H₂O → O–GaMe(OH)* + CH₄, and then of O–GaMe(OH)* + H₂O → O–Ga(OH)₂* + CH₄. Its Ga atom is bonded to one O and one OH of the face's own", "molecules": ["GaMe₃, trimethylgallium (TMGa)", "H₂O, water", "HfCl₄, hafnium tetrachloride", "HCl, hydrogen chloride"], "series": [{"series": "on α-cristobalite SiO₂(101) with 4.9 single silanols per nm²: first GaMe₃ binds at O–H and loses Me as CH₄; then H₂O replaces the grafted group's Me with OH, releasing CH₄ (twice); and in this step MCl₄ binds at the grafted group's O–H and loses Cl as HCl", "what_changes": "the central atom M", "here": "Hf"}, {"series": "on α-cristobalite SiO₂(101) with 4.9 single silanols per nm²: first GaMe₃ binds at O–H and loses Me as CH₄; then H₂O replaces the grafted group's Me with OH, releasing CH₄ (twice); and in this step HfL₄ binds at the grafted group's O–H and loses L as HL", "what_changes": "the ligand L", "here": "Cl"}, {"series": "on α-cristobalite SiO₂(101) with 4.9 single silanols per nm², at a grafted M–OH: HfCl₄ binds at O–H and loses Cl as HCl", "what_changes": "the hydroxide or amide that is grafted beneath", "here": "Ga(OH)₂"}], "method": {"slab": "The slab was cut from the bulk crystal, with two sheets of tetrahedra. Its lowest layers are held at the bulk's places, and their cut bonds are capped with H. Its top was annealed with the learned potential PET-MAD-S 1.6, and r²SCAN+rVV10 then chose among several forms. The cell has r²SCAN+rVV10's own lattice constants. For this record DFT relaxed all but the 40 held atoms of the slab's 116 (GaSi₃₂H₁₇O₆₆), in a periodic cell of 12.86 by 12.86 Å at 99° (1.63 nm²) that is 27.5 Å high.", "dft": "Plane-wave PAW DFT in our DFT code, with a cutoff of 540 eV (around which the plane waves fade out), the Γ point alone, Gaussian smearing of 0.01 eV and a dipole correction. Each gas is one molecule in a box, at the same cutoff. Structures were converged on r²SCAN+rVV10's own forces, to 0.03 eV/Å unless a doubt says otherwise, by our optimiser, in which a learned potential only chooses the next point. Each energy is then a single point with a search for lower electronic states, magnetic ones included. The values in HSE06-D3(BJ), rev-vdW-DF2, RPBE and ωB97M-V are such single points on r²SCAN+rVV10's structures, and not those methods' own minima or saddles. RPBE has no dispersion term, so can put a state that dispersion binds, as it does a large adsorbed molecule, far too high.", "search": "Paths were searched with the potential PET-MAD (PET-MAD-S 1.6, learned from r²SCAN without spin), with D3(BJ) added. From 6 choices of reacting atoms it relaxed 224 poses with the bonds half made, tried to climb from 32 of them to saddles, and drove the bonds from 20 other starts, and found 46 paths, repeats included. The choices were of these sorts: at an OH bonded to one Ga, with that group's own hydrogen; at an OH bonded to one Ga, with the proton of a neighbour, an OH bonded to one Ga. A second learned potential made 169 further searches for saddles and relaxed 200 poses of the adsorbed gas. The path that is given began as the second potential's proposal. 6 of the lowest paths were then tried in DFT. The record gives one that runs downhill from the gas if there is one, and otherwise the lowest, preferring those without side reactions. Each saddle has a negative curvature in DFT, and was followed down on both sides. A lower path, or another reaction altogether, may exist. Any barrier between the gas and the path's start wasn't searched for in DFT.", "zero_point_terms": "They are harmonic, from the vibrations of 8 atoms at and around the reacting bonds, with all the others held. Each is for r²SCAN+rVV10's own states, and needn't suit a method whose value is between others.", "warnings": "The optimiser's points go through the program's interface for dynamics, which can warn of a trajectory's energy whenever the search jumps to an unrelated structure. A real change of electronic state at a given structure shows against its single point, and is then listed as a doubt."}, "known_errors": ["This sort of step missed our check against measurements. Against 4 measured apparent activation energies, of silanes with silica's OH and of water with Al–CH₃, with zero-point terms added, r²SCAN+rVV10 was off by 0.27 eV on average (31% of their mean size), and too low in 2. On the same structures the error was 0.26 eV (30%) in HSE06-D3(BJ), 0.28 eV (33%) in rev-vdW-DF2, 0.48 eV (56%) in RPBE. Of 5 differences over 0.3 eV between those cases, r²SCAN+rVV10 had the right sign in 3, and was off by 0.45 eV (55%) on average. One reference was measured in supercritical CO₂, and one is our slope through two measured rates. No barrier of a metal precursor, or on a nitride, was checked. As a rough test of energies, one molecule's ligand exchanges in r²SCAN+rVV10 released this share of a whole cycle's measured heat, which includes the film's condensation: 72% for Al₂O₃.", "In 97 random steps of this kind, searched with one potential, a second search with twice the tries found a path more than 0.1 eV lower, or one with no barrier, in 16, where barriers averaged 0.9 eV. Three slower ones hadn't ended, and neither search can find a mechanism that wasn't among its routes.", "On our structures, mostly of non-metals, VASP's single points repeated 133 of r²SCAN+rVV10's barriers to 0.008 eV on average (1% of their mean size), and 159 reaction energies to 0.012 eV (1%). A finer k-mesh moved such values by under 0.01 eV on average (under 1%), and by 0.17 eV at most.", "Energies are electronic ones, extrapolated to no smearing, with no zero-point, thermal or entropy terms and no spin–orbit coupling. They hold for this slab and coverage, and the slab's size wasn't varied for this case."], "doubts": ["Some of these results are doubtful; see the notes after them."], "reacting_bonds": {"site_and_mechanism": "at an OH bonded to one Ga, with that group's own hydrogen", "bonds_to_form": ["H113–Cl118", "Hf117–O111"], "bonds_to_break": ["O111–H113"], "bonds_free_to_break_or_stay": ["Hf117–Cl118"]}, "outcome": "One saddle was found on the path. The path's largest rise is from the adsorbed complex to the products apart.", "values": [{"quantity": "barrier", "definition": "The energy of the saddle less that of the adsorbed complex. The path itself starts 0.17 eV above the latter, and no barrier between those two was calculated.", "eV": {"r²SCAN+rVV10": 1.05, "HSE06-D3(BJ)": 1.08, "rev-vdW-DF2": 0.96, "RPBE": 0.89, "ωB97M-V": 1.04}, "agreement": "The slab's 4 methods with dispersion span 0.12 eV, or 11% of r²SCAN+rVV10's value.", "zero_point_term_to_add_eV": {"r²SCAN+rVV10": -0.1}}, {"quantity": "saddle's energy from the gas", "definition": "The energy of the saddle less that of the reactants apart. It's negative where the saddle lies below the gas's level.", "eV": {"r²SCAN+rVV10": -0.73, "HSE06-D3(BJ)": -0.74, "rev-vdW-DF2": -0.53, "RPBE": 0.55, "ωB97M-V": -0.8}, "agreement": "The slab's 4 methods with dispersion agree on the sign, and span 0.27 eV, or 37% of r²SCAN+rVV10's value. RPBE, without dispersion, has the opposite sign to r²SCAN+rVV10.", "zero_point_term_to_add_eV": {"r²SCAN+rVV10": -0.08}}, {"quantity": "reverse barrier", "definition": "The energy of the saddle less that of the path's end.", "eV": {"r²SCAN+rVV10": 0.01, "HSE06-D3(BJ)": 0.02, "rev-vdW-DF2": 0.01, "RPBE": 0.03, "ωB97M-V": 0.04}, "agreement": "The slab's 4 methods with dispersion span 0.03 eV.", "zero_point_term_to_add_eV": {"r²SCAN+rVV10": -0.01}}, {"quantity": "largest rise", "definition": "Each method's own largest rise from one state to a later one, between the reactants and the products, among the states that it calculated. In r²SCAN+rVV10 it's from the adsorbed complex to the products apart.", "eV": {"r²SCAN+rVV10": 1.37, "HSE06-D3(BJ)": 1.36, "rev-vdW-DF2": 1.2, "RPBE": 0.89, "ωB97M-V": 1.34}, "agreement": "The slab's 4 methods with dispersion span 0.17 eV, or 12% of r²SCAN+rVV10's value.", "zero_point_term_to_add_eV": {"r²SCAN+rVV10": -0.14}}, {"quantity": "adsorption energy", "definition": "The energy of the adsorbed complex less that of the reactants apart. It's negative where the gas binds, before it reacts. Only places near the reacting sites were searched.", "eV": {"r²SCAN+rVV10": -1.78, "HSE06-D3(BJ)": -1.82, "rev-vdW-DF2": -1.49, "RPBE": -0.35, "ωB97M-V": -1.84}, "agreement": "The slab's 4 methods with dispersion agree on the sign, and span 0.35 eV, or 20% of r²SCAN+rVV10's value. RPBE, without dispersion, has the same sign as r²SCAN+rVV10.", "zero_point_term_to_add_eV": {"r²SCAN+rVV10": 0.02}}, {"quantity": "reaction energy", "definition": "The energy of the products apart less that of the reactants apart. It's negative where the step releases energy. The surface after was relaxed from this path's end, and may not be in its lowest form.", "eV": {"r²SCAN+rVV10": -0.41, "HSE06-D3(BJ)": -0.46, "rev-vdW-DF2": -0.29, "RPBE": 0.27, "ωB97M-V": -0.5}, "agreement": "The slab's 4 methods with dispersion agree on the sign, and span 0.21 eV, or 51% of r²SCAN+rVV10's value. RPBE, without dispersion, has the opposite sign to r²SCAN+rVV10.", "zero_point_term_to_add_eV": {"r²SCAN+rVV10": -0.11}}, {"quantity": "reaction energy to the lowest product found", "definition": "The same equation's energy, to the lowest product of a separate search over sites and conformers, which a learned potential proposed and DFT relaxed. No path to that product was calculated. This case's series take this value. Its route or site, before it relaxed: at an OH on Ga, with the proton of a neighbour, an OH bonded to one Ga and one Si, with the protons on and beside the graft free to move. In it O97 is bonded to H115 and Si73; O103 is bonded to Si81 and Ga110; O104 is bonded to H112 and Si82; O111 is bonded to H113, Ga110 and Hf117; H112 is bonded to O104; H113 is bonded to O111; O114 is bonded to H116, Ga110 and Hf117; H115 is bonded to O97; H116 is bonded to O114; Hf117 is bonded to O111, O114, Cl120, Cl119 and Cl121.", "eV": {"r²SCAN+rVV10": -0.89, "HSE06-D3(BJ)": -0.92, "rev-vdW-DF2": -0.74, "RPBE": -0.38, "ωB97M-V": -0.96}, "agreement": "The slab's 4 methods with dispersion agree on the sign, and span 0.22 eV, or 25% of r²SCAN+rVV10's value. RPBE, without dispersion, has the same sign as r²SCAN+rVV10."}, {"quantity": "reaction energy before anything leaves", "definition": "The energy of the path's end less that of the reactants apart.", "eV": {"r²SCAN+rVV10": -0.75, "HSE06-D3(BJ)": -0.76, "rev-vdW-DF2": -0.54, "RPBE": 0.51, "ωB97M-V": -0.85}, "agreement": "The slab's 4 methods with dispersion agree on the sign, and span 0.31 eV, or 41% of r²SCAN+rVV10's value. RPBE, without dispersion, has the opposite sign to r²SCAN+rVV10.", "zero_point_term_to_add_eV": {"r²SCAN+rVV10": -0.07}}, {"quantity": "desorption energy of what leaves", "definition": "The energy of the products apart less that of the path's end. It includes the surface's relaxation afterwards, and no barrier to it was searched for.", "eV": {"r²SCAN+rVV10": 0.33, "HSE06-D3(BJ)": 0.3, "rev-vdW-DF2": 0.25, "RPBE": -0.24, "ωB97M-V": 0.35}, "agreement": "The slab's 4 methods with dispersion agree on the sign, and span 0.10 eV, or 30% of r²SCAN+rVV10's value. RPBE, without dispersion, has the opposite sign to r²SCAN+rVV10.", "zero_point_term_to_add_eV": {"r²SCAN+rVV10": -0.04}}], "rate_constants": {"about": "log₁₀ of rates in s⁻¹ over one saddle at one site, by harmonic transition-state theory. Each takes its method's energies, and r²SCAN+rVV10's quantum vibrations of the atoms that the zero-point terms cover, with those under 50 cm⁻¹ raised to that. The spread is that of the methods with dispersion. It isn't the whole error, since tunnelling, other paths, anharmonic motion and the other atoms' entropy are left out. None is given where a barrier is too low for the theory, or from a molecule that the method binds by under 3kT. They haven't been checked against measurements, and aren't rates of growth or etching.", "tables": [{"of": "From the adsorbed complex over the saddle. The molecule can desorb instead, so this doesn't rank gases by how readily they react. The products lie above this saddle, so the whole step can be far slower.", "rates": [{"celsius": 100, "log10_per_second": {"r²SCAN+rVV10": 0.3, "HSE06-D3(BJ)": -0.1, "rev-vdW-DF2": 1.5, "RPBE": 2.4, "ωB97M-V": 0.5}, "spread_in_decades": 1.6}, {"celsius": 200, "log10_per_second": {"r²SCAN+rVV10": 3.0, "HSE06-D3(BJ)": 2.7, "rev-vdW-DF2": 4.0, "RPBE": 4.7, "ωB97M-V": 3.2}, "spread_in_decades": 1.3}, {"celsius": 300, "log10_per_second": {"r²SCAN+rVV10": 4.8, "HSE06-D3(BJ)": 4.6, "rev-vdW-DF2": 5.6, "RPBE": 6.2, "ωB97M-V": 5.0}, "spread_in_decades": 1.0}, {"celsius": 400, "log10_per_second": {"r²SCAN+rVV10": 6.1, "HSE06-D3(BJ)": 5.9, "rev-vdW-DF2": 6.8, "RPBE": 7.3, "ωB97M-V": 6.2}, "spread_in_decades": 0.9}]}, {"of": "Backwards from the path's end over the saddle. The molecule can desorb instead, so this doesn't rank gases by how readily they react.", "rates": [{"celsius": 100, "log10_per_second": {"r²SCAN+rVV10": null, "HSE06-D3(BJ)": null, "rev-vdW-DF2": null, "RPBE": null, "ωB97M-V": 11.8}}, {"celsius": 200, "log10_per_second": {"r²SCAN+rVV10": null, "HSE06-D3(BJ)": null, "rev-vdW-DF2": null, "RPBE": null, "ωB97M-V": 11.9}}, {"celsius": 300, "log10_per_second": {"r²SCAN+rVV10": null, "HSE06-D3(BJ)": null, "rev-vdW-DF2": null, "RPBE": null, "ωB97M-V": 12.0}}, {"celsius": 400, "log10_per_second": {"r²SCAN+rVV10": null, "HSE06-D3(BJ)": null, "rev-vdW-DF2": null, "RPBE": null, "ωB97M-V": 12.0}}]}]}, "notes": ["In the search for the lowest product the protons around the graft could move. So its bridging O usually keeps an H, with a neighbouring group having lost one instead, and the graft can gain a further bond to the surface. The equation shows neither."], "states": {"about": "All of these are r²SCAN+rVV10's, unless a key names another method. An atom's number is its place in the cell, and a bonded neighbour is any atom within about 1.3 times the sum of the covalent radii, which at a saddle can be a mere contact. Energies count from the surface before the step, with any arriving gas far away. An imaginary wavenumber is from DFT's curvature along a direction that the optimiser's model gave, so its size is a lower limit. Stiff vibrations are the harmonic ones above 1300 cm⁻¹, of the atoms around the reacting bonds alone. A slab's gap and edges are those of the whole thin slab at its k-points, surface states and underside included, so they aren't the material's own. Where a molecule has no bound empty level, its LUMO is a state of its box. The dipole is the whole cell's, and is positive where its positive end is on top.", "in_order": [{"state": "the surface before the step", "is": "a minimum", "lengths_Å": {"O111–H113": 0.96}, "stiff_vibrations_per_cm": [3861], "bonded_neighbours_Å": {"O111": "H113 0.96, Ga110 1.79", "H113": "O111 0.96"}, "bader_charges_e": {"O111": -1.23, "H113": 0.58}, "gap_eV": {"r²SCAN+rVV10": 6.1, "HSE06-D3(BJ)": 7.16}, "band_edges_from_the_vacuum_eV": {"r²SCAN+rVV10": {"highest_filled": -7.78, "lowest_empty": -1.68}, "HSE06-D3(BJ)": {"highest_filled": -8.68, "lowest_empty": -1.52}}, "dipole_e_Å": 0.2}, {"state": "the arriving gas", "is": "a molecule of HfCl₄", "lengths_Å": {"Hf117–Cl118": 2.3}, "bonded_neighbours_Å": {"Hf117": "Cl119 2.30, Cl118 2.30, Cl120 2.30, Cl121 2.30", "Cl118": "Hf117 2.30"}, "bader_charges_e": {"Hf117": 2.39, "Cl118": -0.6}, "homo_lumo_gap_eV": {"r²SCAN+rVV10": 5.88, "HSE06-D3(BJ)": 6.82}}, {"state": "the adsorbed complex", "is": "a minimum off the path, the lowest that was found with the gas whole, which may lie at another site", "energy_eV": -1.78, "lengths_Å": {"Hf117–Cl118": 2.48, "Hf117–O114": 2.22, "Hf117–O97": 2.38}, "stiff_vibrations_per_cm": [3852], "bonded_neighbours_Å": {"O97": "H115 0.99, Si73 1.67, Hf117 2.38", "O114": "H116 0.97, Ga110 1.86, Hf117 2.22", "Hf117": "O114 2.22, O97 2.38, Cl121 2.32, Cl120 2.36, Cl119 2.39, Cl118 2.48", "Cl118": "Hf117 2.48"}, "bader_charges_e": {"O97": -1.48, "O114": -1.28, "Hf117": 2.54, "Cl118": -0.66, "sum over the atoms from the gas": -0.03}, "gap_eV": {"r²SCAN+rVV10": 5.25, "HSE06-D3(BJ)": 6.21}, "dipole_e_Å": -0.64, "other_bonds_since_the_reactants": "O97–Hf117 and O114–Hf117 formed"}, {"state": "the path's start", "is": "a minimum", "energy_eV": -1.61, "lengths_Å": {"H113–Cl118": 2.5, "Hf117–O111": 2.26, "O111–H113": 0.97, "Hf117–Cl118": 2.4}, "other_bonds_since_the_reactants": "O104–Hf117 formed"}, {"state": "the saddle", "is": "a saddle", "energy_eV": -0.73, "lengths_Å": {"H113–Cl118": 1.3, "Hf117–O111": 1.96, "O111–H113": 1.99, "Hf117–Cl118": 2.9}, "angles_deg": {"O111–H113–Cl118": 126, "Hf117–Cl118–H113": 71, "H113–O111–Hf117": 89, "Cl118–Hf117–O111": 72}, "imaginary_wavenumber_per_cm": 111, "stiff_vibrations_per_cm": [2697], "bonded_neighbours_Å": {"O111": "Ga110 1.78, Hf117 1.96", "H113": "Cl118 1.30", "Hf117": "O111 1.96, O104 2.28, Cl121 2.33, Cl120 2.37, Cl119 2.43, Cl118 2.90", "Cl118": "H113 1.30, Hf117 2.90"}, "bader_charges_e": {"O111": -1.28, "H113": 0.36, "Hf117": 2.55, "Cl118": -0.34}, "gap_eV": {"r²SCAN+rVV10": 5.25, "HSE06-D3(BJ)": 6.24}, "dipole_e_Å": -0.55, "other_bonds_since_the_reactants": "O104–Hf117 formed"}, {"state": "the path's end", "is": "a minimum", "energy_eV": -0.75, "lengths_Å": {"H113–Cl118": 1.29, "Hf117–O111": 1.93, "O111–H113": 2.7, "Hf117–Cl118": 2.9}, "stiff_vibrations_per_cm": [2906], "bonded_neighbours_Å": {"O111": "Ga110 1.77, Hf117 1.93", "H113": "Cl118 1.29", "Hf117": "O111 1.93, O104 2.28, Cl121 2.34, Cl120 2.37, Cl119 2.44, Cl118 2.90", "Cl118": "H113 1.29, Hf117 2.90"}, "bader_charges_e": {"O111": -1.27, "H113": 0.33, "Hf117": 2.55, "Cl118": -0.28}, "gap_eV": {"r²SCAN+rVV10": 5.28, "HSE06-D3(BJ)": 6.22}, "dipole_e_Å": -0.52, "other_bonds_since_the_reactants": "O104–Hf117 formed"}, {"state": "the surface after the step", "is": "a minimum", "lengths_Å": {"Hf117–O111": 1.89}, "bonded_neighbours_Å": {"O111": "Ga110 1.78, Hf117 1.89", "Hf117": "O111 1.89, O104 2.36, Cl121 2.33, Cl119 2.36, Cl120 2.39"}, "bader_charges_e": {"O111": -1.26, "Hf117": 2.52}, "gap_eV": {"r²SCAN+rVV10": 5.41, "HSE06-D3(BJ)": 6.3}, "band_edges_from_the_vacuum_eV": {"r²SCAN+rVV10": {"highest_filled": -7.96, "lowest_empty": -2.55}, "HSE06-D3(BJ)": {"highest_filled": -8.59, "lowest_empty": -2.29}}, "dipole_e_Å": -0.65, "other_bonds_since_the_reactants": "O104–Hf117 formed"}, {"state": "the leaving gas", "is": "a molecule of HCl", "lengths_Å": {"H113–Cl118": 1.28}, "stiff_vibrations_per_cm": [2970], "bonded_neighbours_Å": {"H113": "Cl118 1.28", "Cl118": "H113 1.28"}, "bader_charges_e": {"H113": 0.29, "Cl118": -0.29}, "homo_lumo_gap_eV": {"r²SCAN+rVV10": 7.77, "HSE06-D3(BJ)": 8.29}}]}, "structures": {"about": "Positions in Å of the reacting groups and the atoms that hold them, with the vacuum along +z. The slab is periodic in its plane, so two bonded atoms may be printed a cell apart. The minima and saddles are r²SCAN+rVV10's.", "the path's start": "O104 1.25 14.42 14.05; Ga110 2.76 11.28 14.94; O111 2.68 12.79 15.99; H113 3.56 13.16 16.16; Hf117 1.31 14.55 16.34; Cl118 3.41 15.65 16.06; Cl119 -0.08 16.45 16.02; Cl120 -0.39 12.83 15.99; Cl121 1.33 14.40 18.66", "the saddle": "O104 1.24 14.31 14.03; Ga110 2.77 11.36 14.99; O111 2.55 12.82 15.97; H113 4.09 14.08 15.90; Hf117 1.36 14.34 16.30; Cl118 4.02 15.37 15.77; Cl119 0.70 16.61 15.76; Cl120 -0.72 13.21 16.32; Cl121 1.75 14.64 18.58", "the path's end": "O104 1.24 14.31 14.03; Ga110 2.76 11.36 14.99; O111 2.51 12.81 15.98; H113 4.66 14.42 16.12; Hf117 1.45 14.40 16.30; Cl118 4.07 15.46 15.62; Cl119 0.92 16.70 15.70; Cl120 -0.71 13.44 16.44; Cl121 1.98 14.76 18.54"}, "notes_on_the_results": {"doubts": ["The prepared surface is metastable. "]}, "run_times": ["search for the lowest product with the learned potential PET-MAD and D3(BJ), 4 runs (121 to 125 atoms): 277 to 511 s each on 16 vCPUs (AMD EPYC, Intel Xeon).", "first guesses at the step's saddles with the learned potential PET-MAD and D3(BJ), 4 runs (121 to 125 atoms): 405 to 586 s each on 16 vCPUs (AMD EPYC).", "relaxations with a learned potential, and not DFT, 5 runs (116 to 121 atoms): 31 to 96 s each on one shared H100.", "checks of the proposed structures with the learned potential PET-MAD and D3(BJ), 5 runs (121 to 125 atoms): 38 to 417 s each on 8 vCPUs (AMD EPYC, Intel Xeon).", "r²SCAN+rVV10 relaxation in our DFT code, with the learned potential PET-MAD choosing the steps, 28 runs (112 to 121 atoms): 25 to 176 s each on 16 vCPUs (AMD EPYC, Intel Xeon).", "r²SCAN+rVV10 single point in our DFT code, with a search for lower electronic states, 31 runs (112 to 121 atoms): 40 to 246 s each on 16 vCPUs (AMD EPYC, Intel Xeon).", "r²SCAN+rVV10 relaxation of a molecule in our DFT code, with the learned potential PET-MAD choosing the steps, 4 runs (2 to 13 atoms): 12 to 44 s each on 8 vCPUs (AMD EPYC).", "r²SCAN+rVV10 single point of a molecule in our DFT code, with a search for lower electronic states, 4 runs (2 to 13 atoms): 15 to 37 s each on 8 vCPUs (AMD EPYC, Intel Xeon).", "search for the step's paths with the learned potential PET-MAD and D3(BJ) (121 atoms): 3,589 s on 16 vCPUs (AMD EPYC).", "searches for saddles and their ends with a learned potential, and not DFT, 3 runs (121 atoms): 26 to 449 s each on one shared H100.", "turning groups about their bonds, with no energies: 2 s on 4 vCPUs (AMD EPYC).", "r²SCAN+rVV10 search for saddles and their ends in our DFT code, with the learned potential PET-MAD choosing the steps (121 atoms): 1,509 s on 16 vCPUs (AMD EPYC).", "relaxations with the learned potential PET-MAD and D3(BJ), 2 runs (119 atoms): 115 to 146 s each on 16 vCPUs (AMD EPYC, Intel Xeon).", "rev-vdW-DF2 single point in our DFT code, with a search for lower electronic states, 2 runs (116 to 119 atoms): 39 to 61 s each on 16 vCPUs (AMD EPYC).", "RPBE single point in our DFT code, with a search for lower electronic states, 2 runs (116 to 119 atoms): 44 s each on 16 vCPUs (AMD EPYC).", "HSE06-D3(BJ) single point in our DFT code, with a search for lower electronic states (119 atoms): 18 s on one H100.", "ωB97M-V single point in our DFT code, with a search for lower electronic states (119 atoms): 35 s on one H100.", "rev-vdW-DF2 single point of a molecule in our DFT code, with a search for lower electronic states, 2 runs (2 to 5 atoms): 21 to 22 s each on 8 vCPUs (AMD EPYC).", "RPBE single point of a molecule in our DFT code, with a search for lower electronic states, 2 runs (2 to 5 atoms): 8 to 18 s each on 8 vCPUs (AMD EPYC, Intel Xeon).", "HSE06-D3(BJ) single point of a molecule in our DFT code, with a search for lower electronic states, 2 runs (2 to 5 atoms): 24 to 25 s each on 8 vCPUs (AMD EPYC, Intel Xeon).", "ωB97M-V single point of a molecule in our DFT code, with a search for lower electronic states, 2 runs (2 to 5 atoms): 49 to 56 s each on 8 vCPUs (AMD EPYC).", "HSE06-D3(BJ) single point in our DFT code, with a search for lower electronic states (116 atoms): 19 s on one H200.", "ωB97M-V single point in our DFT code, with a search for lower electronic states (116 atoms): 25 s on one H200.", "rev-vdW-DF2 single points on 4 structures in our DFT code, with a search for lower electronic states (121 atoms): 223 s on 16 vCPUs (AMD EPYC).", "RPBE single points on 4 structures in our DFT code, with a search for lower electronic states (121 atoms): 183 s on 16 vCPUs (AMD EPYC).", "HSE06-D3(BJ) single points on 4 structures in our DFT code, with a search for lower electronic states (121 atoms): 55 s on one H200.", "ωB97M-V single points on 4 structures in our DFT code, with a search for lower electronic states (121 atoms): 152 s on one H200.", "r²SCAN+rVV10 force constants by finite differences in our DFT code, 5 runs (116 to 121 atoms): 192 to 574 s each on 16 vCPUs (AMD EPYC).", "r²SCAN+rVV10 force constants by finite differences in our DFT code, 2 runs (2 to 5 atoms): 32 to 82 s each on 8 vCPUs (AMD EPYC)."]}